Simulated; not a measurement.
{"formula": "Cd0.875Sn0.125Se", "space_group": "P6_3mc", "property": "random alloy", "of": {"alloy": "Cd1-xSnxSe", "x": 0.125}, "method": {"name": "r²SCAN+rVV10 on a special quasirandom cell of 80 atoms, at 0 K and without the entropy of mixing; the gap is HSE06's without spin–orbit coupling, self-consistent on one k-point, plus what a dense mesh adds in the end members, and with degenerate band edges averaged", "program": "The DFT code, and icet 4.0 for the arrangement", "known_error": "In our tests on 14 alloys of tetrahedral semiconductors, the gap (with spin–orbit coupling, where that was calculated) was on average 0.2 eV narrower than the measured one (mostly at low temperature)."}, "notes": ["The distances are means over each shared site's 4 nearest atoms in the structure that is given, and leave out any bond that the cell has formed since.", "The formation energy is relative to hcp Cd, grey Sn and trigonal Se.", "Coordinates of k are in the reciprocal axes of the conventional cell."], "caution": "Some of these results are doubtful; see the notes after them.", "values": {"band_gap_eV": 1.32, "band_gap_with_spin_orbit_eV": 1.3, "gap_type": null, "bowing_at_this_x_eV": null, "end_members_gaps_in_this_structure_eV": {"CdSe": 1.58}, "mixing_energy_meV_per_atom": 25.9, "interaction_parameter_eV_per_shared_site": 0.473, "formation_energy_eV_per_atom": -0.643, "density_g_per_cm3": 5.57, "volume_Å3_per_atom": 28.64, "volume_above_vegards_law_percent": -1.4, "mean_lengths_of_the_given_structures_bonds_Å": {"Cd–Se": 2.65, "Sn–Se": 2.84}}, "structure": {"cell": {"a": 4.364, "c": 6.964}, "sites": [[{"Cd": 0.875, "Sn": 0.125}, "2b", "1/3", "2/3", 0], ["Se", "2b", "1/3", "2/3", 0.3802]], "relaxed_in": "r²SCAN+rVV10", "starting_structure": "one between the relaxed CdSe and SnSe, both begun in the structure of CdSe, which is a measured one from the Crystallography Open Database"}, "ground_state": {"method": "r²SCAN+rVV10", "program": "dft", "energy_above_hull_meV_per_atom": 53}, "notes_on_the_results": {"notes": ["The cell didn't keep the structure that is given, since its atoms moved up to 0.9 Å from their sites, so its values are those of a distorted form.", "The valence top has only 5% of its weight near k = (0.13, 0.12, 0). So the gap is neither direct nor indirect, and may be that of an impurity level within CdSe's gap.", "The gap with spin–orbit coupling is HSE06's, less the 0.02 eV that the coupling takes from r²SCAN+rVV10's gap in this cell.", "The bowing has no value, since the end members' structures differ too much. Taken as they stand, the gaps would give 7.48 eV.", "That figure is of the gap from near k = (0.13, 0.12, 0) to Γ, which is 1.99 eV in CdSe and 3.18 in SnSe.", "In the form that it relaxes to, SnSe has a gap of 0.99 eV.", "SnSe keeps this space group, but differs much from CdSe in its atoms' places or its cell's shape, and the mixing energy and Vegard's law are taken from that form.", "By a learned potential, SnSe would distort in this structure and gain 72 meV per atom. Its energy and volume leave that out, while the alloy's cell was free to distort, so the mixing energy may be too low, and the departure from Vegard's law may be the distortion's.", "Among measured and predicted phases the hull is of CdSe (P6_3mc) and SnSe (Pnma), and lies 27 meV per atom below those end members.", "The structure is the supercell's average, in CdSe's symmetry, and the atoms lie up to 0.94 Å from its sites. A learned potential took the relaxation's first steps, and DFT finished it."]}, "run_times": {"this_property": ["r²SCAN+rVV10 single point, 2 runs (4 atoms): 6 s (486 k-points) and 10 s (108 k-points, spin-polarised) on 4 vCPUs (AMD EPYC).", "r²SCAN+rVV10 relaxation (4 atoms, 108 k-points, 5 steps): 6 s on 4 vCPUs (AMD EPYC 9R45).", "r²SCAN+rVV10 single point with band energies, 2 runs (4 atoms, 108 k-points): 7 s (bands at 3 k-points) and 12 s (bands at 64 k-points) on 4 vCPUs (Intel Xeon).", "The learned potential PET-MAD, first guess at the structure, which DFT may not use (4 atoms): 13 s on 4 vCPUs (AMD EPYC).", "r²SCAN+rVV10 single point, 5 runs (4 atoms): from 8 s (100 k-points, spin-polarised) to 14 s (160 k-points) on 4 vCPUs (AMD EPYC), summing to 52 s.", "r²SCAN+rVV10 relaxation, 4 runs (4 atoms): from 7 s (100 k-points, 2 steps) to 20 s (384 k-points, 6 steps) on 4 vCPUs (AMD EPYC), summing to 60 s.", "r²SCAN+rVV10 relaxation (80 atoms, 2×2×2 k-mesh, 9 steps): 4.3 min on 16 vCPUs (AMD EPYC).", "r²SCAN+rVV10 single point with band energies, 4 runs (4 atoms): from 6 s (20 k-points, bands at 4 k-points) to 11 s (180 k-points, bands at 106 k-points) on 4 vCPUs (AMD EPYC), summing to 32 s.", "r²SCAN+rVV10 single point with band energies (80 atoms, 1 k-point, bands at 4 k-points): 60 s on 16 vCPUs (AMD EPYC).", "The learned potential PET-MAD, relaxations of the shaken end members, with the choice of their supercell (80 atoms): 2.7 min on 4 vCPUs (AMD EPYC).", "HSE06 single point with band energies, 4 runs (4 atoms, bands at 4 k-points): from 18 s (20 k-points) to 28 s (196 k-points) on 16 vCPUs (AMD EPYC), summing to 88 s.", "icet and the learned potential PET-MAD, search for a special quasirandom structure, and its relaxation to start DFT from (80 atoms): 90 s on 4 vCPUs (AMD EPYC).", "r²SCAN+rVV10+SOC single point with band energies, 2 runs (4 atoms, 20 k-points, bands at 4 k-points): 12 s each on 4 vCPUs (AMD EPYC).", "r²SCAN+rVV10+SOC single point with band energies (80 atoms, 1 k-point, bands at 2 k-points): 3.8 min on 16 vCPUs (AMD EPYC).", "HSE06 single point with unfolded bands (80 atoms, 1 k-point, bands at 2 k-points): 29 min on 32 vCPUs (AMD EPYC).", "Together these used 19 vCPU-hours.", "Its runs, timed or not, include those on its pure end members."]}}